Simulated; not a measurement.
{"formula": "Rb2UTaO6", "space_group": "Fm-3m", "property": "effective masses", "method": {"name": "r²SCAN+U without spin–orbit coupling or phonons, as the bare bands' conductivity masses, averaged over each edge's carriers at 300 K", "program": "The DFT code and BoltzTraP2 26.3.1"}, "notes": ["The distance to the next band is the least at one k-point, among the states within 0.1 eV of the edge.", "The masses are averaged over magnetic domains.", "The moments are held in their order, which a real crystal may have lost at 300 K. Another order, even of nearly the same energy, can halve or double a heavy mass.", "Values are capped at 50 mₑ. A heavier mass is only rough, and the interpolation's noise can make it far too light.", "These masses can depend strongly on the U, and with the same U two codes differed by a quarter in one of our tests. Real carriers in such a crystal may hop as small polarons, which are left out.", "In reality an actinide's 5f bands are much changed by spin–orbit coupling and by correlation, which are left out, so the figures for any edge that is made of them are only a rough guide.", "The remaining notes are on the crystal's structure and ground state.", "The ground state's moments on uranium are the spins alone, without the orbital moments that spin–orbit coupling brings. The real moments on uranium, and their order, may be quite different, or they may vanish.", "In our tests on UO₂, CeO₂ and CeF₃, the gap in r²SCAN+U was about 1 to 3 eV too narrow (against the measured gaps in Chen and Kaltsoyannis, J. Phys. Chem. C 126, 11426, 2022; Lukens et al., Chemical Science, 2023; and Itoh et al., Journal of Luminescence, 2009).", "With spin–orbit coupling a gap in r²SCAN+U is usually too narrow, so it needn't be nearer the real one than the gap without.", "r²SCAN+U can choose the wrong magnetic order, or give one to a crystal that really has none."], "caution": "Some of these results are doubtful; see the notes after them.", "values": {"electron_mass_mₑ": 2.3, "electron_density_of_states_mass_mₑ": 8.6, "effective_density_of_conduction_states_at_300_K_per_cm3": 6.4e+20, "distance_to_the_next_conduction_band_of_its_spin_eV": 0.0, "hole_mass_mₑ": "over 50", "hole_density_of_states_mass_mₑ": 37, "effective_density_of_valence_states_at_300_K_per_cm3": 5.7e+21, "distance_to_the_next_valence_band_of_its_spin_eV": 0.72}, "structure": {"cell": {"a": 8.371}, "sites": [["Rb", "8c", 0.25, 0.25, 0.25], ["U", "4a", 0, 0, 0], ["Ta", "4b", 0.5, 0.5, 0.5], ["O", "24e", 0.2601, 0, 0]], "relaxed_in": "r²SCAN+U (U = 1 eV on uranium)", "starting_structure": "a calculated one from the Alexandria database"}, "ground_state": {"method": "r²SCAN+U", "program": "dft", "energy_above_hull_meV_per_atom": 12, "magnetic_order": "antiferromagnetic"}, "notes_on_the_results": {"notes": ["Two bands of one spin meet at the conduction bottom, to within 5 meV.", "Holes: 1500 mₑ in all directions. Their density-of-states mass, with all bands and valleys, is 37.2 mₑ. At the edge's own wavevector, the next band of its spin lies 0.93 eV lower. Among the states within 0.1 eV of the edge, that vertical distance falls to about 0.72 eV.", "The magnetic cell is twice as large as the crystal's primitive cell. That folds the bands, so the next band can be the same one, brought from another wavevector."], "on_the_method": {"known_error": "We have no test on magnets or on bands as narrow as its holes', whose masses depend strongly on the functional and the U, and whose real carriers often hop as small polarons."}}, "run_times": {"this_property": ["r²SCAN+U single point with band energies, 6 runs (20 atoms, 256 k-points, spin-polarised): from 20 s (bands at 1 k-point) to 1.8 min (bands at 320 k-points) on 16 vCPUs (Intel Xeon), summing to 6.2 min.", "BoltzTraP2, band interpolation and Boltzmann transport (20 atoms, 18 bands, 431 irreducible k-points): 8 s on 4 vCPUs (Intel Xeon).", "Together these used 99 vCPU-minutes."]}}